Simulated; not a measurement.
{"formula": "Ca6AuIn2", "space_group": "P4_2/mnm", "property": "orbital make-up of the electronic states", "method": {"name": "r²SCAN, with Löwdin's projections of the states", "program": "our DFT code", "known_error": "In our tests on 61 crystals, our DFT code and VASP agreed within 0.05 eV on a centre and 1 point on a share nine times in ten, but another choice of orbitals often changes a share by 10 to 60% of itself, and typically moves a centre by 0.1 eV, or by 0.3 for an early metal's d and 0.7 for a metal's p."}, "notes": ["Our DFT code projects the states on free atoms' orbitals, made orthogonal by Löwdin's method, and our own script averages over energy, so counts and shares are approximate.", "A shell's centre is the mean energy of the middle 80% of its filled states, over all its element's atoms, and its marks are the means around their 10% and 90% points. Its count includes its share of the bonds, so a formally empty shell has one too.", "Energies are from the Fermi level, and states are counted down to −12 eV, or −17 for In 5s and In 5p. A shell may have gaps between its marks, so its centre is a mean and needn't be a level. Weight in a distant band can pull a mark far out, and the centre too.", "Densities of states are of both spins, and are converged to about 5%, except beside narrow peaks and in dips. Those at the Fermi level are averaged over about 0.1 eV, so beside a steep edge they take in its tail.", "The rest of the states lies in shells that aren't named, such as most elements' outer s, or in no orbital, as between the atoms. Most metals' empty p shells aren't projected on, so their neighbours' counts and shares take in part of that weight.", "The empty d shell of Ca is projected on for the shares, and not for the counts.", "The d shell of Ca is wide enough to take in part of the neighbours' states, so its weight at the Fermi level can be too high.", "These states are calculated without spin–orbit coupling, which would split Au 5d and In 5p."], "values": {"filled_shells": {"Au 5d": {"electrons_per_atom": 9.9, "centre_eV": -4.92, "lower_mark_eV": -5.1, "upper_mark_eV": -4.7}, "In 5s": {"electrons_per_atom": 1.6, "centre_eV": -5.35, "lower_mark_eV": -6.1, "upper_mark_eV": -3.0}, "In 5p": {"electrons_per_atom": 3.8, "centre_eV": -1.28, "lower_mark_eV": -2.8, "upper_mark_eV": -0.5}}, "states_at_the_fermi_level_per_eV_per_atom": 0.33, "mean_states_per_eV_per_atom_in_ranges_from_the_fermi_level": {"−1.5 to 0 eV": 0.61, "−0.3 to 0 eV": 0.33, "0 to 0.3 eV": 0.57, "0 to 1.5 eV": 0.84}, "shares_at_the_fermi_level_percent": {"Ca 3d": 55, "In 5p": 16, "In 5s": 1, "Au 5d": 1, "the rest": 27}, "states_at_the_fermi_level_per_eV_per_atom_of_its_element": {"Ca 3d": 0.28, "Au 5d": 0.02, "In 5s": 0.015, "In 5p": 0.24}}, "structure": {"cell": {"a": 10.226, "c": 5.359}, "sites": [["Ca", "4f", 0.384, 0.384, 0], ["Ca", "8i", 0.0349, 0.2983, 0], ["Au", "2a", 0, 0, 0], ["In", "4g", 0.2865, 0.7135, 0]], "relaxed_in": "r²SCAN", "starting_structure": "a calculated one from the Alexandria database"}, "ground_state": {"method": "r²SCAN", "program": "our DFT code", "energy_above_hull_meV_per_atom": 17, "magnetic_order": "none"}, "notes_on_the_results": {"notes": ["Within 1.5 eV of the Fermi level the density of states, per eV and atom and averaged over about 0.1 eV, is highest (1.50) at the upper end of that range. Within 1.5 eV of the Fermi level it is lowest (0.31) at −0.30 eV."]}, "run_times": {"this_property": ["Our DFT code, r²SCAN single point with density of states, 2 runs (18 atoms, 112 k-points, 588-point k-mesh for the density of states): 46 to 48 s each on 16 vCPUs (AMD EPYC).", "Of these, the runs added for the analysis of the shells (methods run: r²SCAN) used 13 vCPU-minutes.", "Of these, the runs added for the analysis of the Fermi level (methods run: r²SCAN) used 12 vCPU-minutes.", "A calculation may also rest on runs that weren't added for it."]}}